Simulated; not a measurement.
{"formula": "ZnInGaO4", "crystal": "ordered InGaZnO4", "space_group": "R3m", "property": "how much a point defect lowers the lattice thermal conductivity", "of": {"defect": "Na on Ga's site", "site": "3a (0, 0, 0.4313)", "charge": -2, "unpaired_electrons": 0, "guest's_distance_from_that_site_in_r²SCAN_Å": 0.08, "masses_amu": {"Na": 23.0, "Ga": 69.7}, "1e20_per_cm3_as_percent_of_the_atoms": 0.12}, "series": ["Defects on Ga's site in ordered InGaZnO4, at a charge of −2, as scatterers of heat", "Na on Ga's site in ordered InGaZnO4, at each charge, as a scatterer of heat", "Na on Ga's site in different crystals, at a charge of −2, as a scatterer of heat"], "method": {"programs": "VASP 6.6.1 for the forces, phono3py 4.13 for three-phonon scattering and the Boltzmann equation, FourPhonon 1.3 for four-phonon scattering, and our own scripts for the sum over the three lowest branches, isotope scattering (by Tamura's formula), relaxations, force constants and T-matrix", "steps": ["The defect's spin and starting structure were taken from a separate search of ours in VASP, among several structures.", "It was relaxed in r²SCAN in supercells of 63 and 175 sites, and from r²SCAN's structure in HSE06 and in PBEsol in 63, each at that method's own lattice constants, in a uniform background charge. Its distances and stretching constants are given for the large supercell in r²SCAN, and for the small one in the other two.", "In each of those, force constants were calculated for the guest and its first neighbours, and for any far-moved or spin-bearing atoms and their neighbours, by moves of ±0.02 Å, with symmetry used for equivalent atoms. In r²SCAN's small supercell that was done for the nearest 15 atoms, out to about the second neighbours, and every method takes the outer ones' part from there. HSE06 and PBEsol take the change from the small supercell to the large one from r²SCAN. Further out, to about 9 Å, the change in the force constants comes from the defect's strain and the pure crystal's third-order constants.", "Each phonon's rate of scattering is the T-matrix's, which holds to all orders for one defect in an endless crystal (after Mingo and others, 2010). It's averaged over the defect's orientations, multiplied by the concentration, and added to the phonon's other rates. A rate that is given for a frequency is a weighted mean over the phonons within about 12% of it, each scaled to it as the fourth power (or within about 20% and as the square, for the pure crystal's). So near a sharp resonance it can be far from the rate at that very frequency. Mass and bonds interfere, so their separate parts don't add up to the whole. A resonance here is a frequency at which one scattering channel's phase shift rises through an odd multiple of π/2, where that channel scatters as strongly as it can. It may be sharp or very broad, and is counted only if the shift goes on by at least 0.1π before it falls back. The shifts are found with the crystal's spectrum smoothed over about 0.2% of its highest frequency, so a resonance that needs a sharper feature of that spectrum, such as a flat band's edge, isn't counted. In 200 tests on coarser grids of frequencies and wavevectors, 96% gave the same result within 3%. In the others the lowest resonance moved by up to 60%, or was found on only one grid.", "The pure crystal was relaxed in each method, at 0 K and with no thermal expansion. HSE06's was relaxed in r²SCAN with the hybrid's change in the forces and stress added, as found in a supercell of 63 atoms.", "Its harmonic force constants come from moving each atom by ±0.02 Å, in r²SCAN in a supercell of 224 atoms. HSE06's and PBEsol's are those, plus the method's own difference from r²SCAN in 63 atoms. Each supercell has one k-point, away from Γ, and a cutoff of 420 eV. The dipoles' long-range part has VASP's Born charges in PBEsol, and the electronic permittivity in r²SCAN from our DFT code. It's multiplied by 1.07 in HSE06 and 0.89 in PBEsol, as fitted to their distant force constants.", "Its third- and fourth-order constants were fitted to the forces in small, randomly shaken supercells, in r²SCAN and in PBEsol. HSE06 has no fit of its own. It takes r²SCAN's, with the third order multiplied by 0.97, the ratio of the two methods' cubic forces in one shaken supercell.", "The conductivity is the lattice's alone, with three-phonon, four-phonon and natural isotope scattering, and is a mean over directions unless one is named. Relaxation times were summed over a mesh of 4,761 wavevectors, except in the three lowest branches, which our own script summed over 6,000 distinct ones that crowd towards Γ. There the three- and four-phonon rates are interpolated, with the three-phonon ones near Γ calculated on meshes two and four times as fine. For longer waves than were calculated, both are taken to fall as the square of the frequency. What the full solution of the Boltzmann equation adds to the relaxation times' result was taken from a mesh of 729 wavevectors, and the tunnelling between branches was added."], "known_error": "This method missed our pass mark against measurements at 300 K. For 11 impurities that give few free carriers, r²SCAN's added thermal resistivity is typically off by a factor of 1.6, either way, where the mark was 1.5. The worst three are off by 2.5 to 3, and the conductivity itself typically by 22%. Of 21 pairs of their samples that differ clearly, 15 are in the right order. A twelfth impurity gave no result. No oxide is in that check. It's much worse for dopants that give free carriers. For five in Si, 3C-SiC and GaN, the measured added resistivity is typically four times r²SCAN's, and can be far more, probably because the carriers' own scattering is left out. So these values aren't those of a crystal with that many free carriers. The change in the force constants is cut off beyond the nearest atoms, in every method alike. Against r²SCAN's own forces for a frozen sound wave, on ten dopants, that put the bonds' part of the scattering off by about 10% in the middle of the acoustic band, and by a typical factor of 1.5 (2.7 at worst) at the lowest frequencies tested, either way. Against published calculations of 12 defects, r²SCAN's added resistivity is within 40% for nine. For three shallow dopants it's about two to four times smaller than theirs, which we haven't explained."}, "results": {"r²SCAN": {"mean_conductivity_at_300_K_without_free_carriers_W_per_m_K": {"pure": 24.6, "1e17 per cm³": 24.6, "1e18 per cm³": 24.6, "1e19 per cm³": 24.1, "1e20 per cm³": 21.2, "1e21 per cm³": 12.9}, "defects_per_cm3_that_lower_it_by": {"a tenth": 6.3e+19, "half": "over 1e21"}, "with_1e20_defects_per_cm3": {"fall_at_300_K_percent": 14, "added_thermal_resistivity_at_300_K_m_K_per_kW": 6.7, "conductivity_at_300_K_with_part_of_the_scattering_W_per_m_K": {"the change of mass alone": 24.1, "the change of the bonds alone": 20.4}, "other_conductivities_W_per_m_K": {"across c, at 300 K": {"pure": 27.8, "with_defects": 23.7}, "along c, at 300 K": {"pure": 18.2, "with_defects": 16.1}, "at 200 K": {"pure": 43.5, "with_defects": 34.4}, "at 400 K": {"pure": 17.2, "with_defects": 15.4}, "at 600 K": {"pure": 10.6, "with_defects": 9.89}, "with boundaries that limit free paths to 20 nm, at 300 K": {"pure": 5.76, "with_defects": 5.12}, "with boundaries that limit free paths to 100 nm, at 300 K": {"pure": 10.4, "with_defects": 8.76}, "with boundaries that limit free paths to 1000 nm, at 300 K": {"pure": 17.0, "with_defects": 14.0}}, "below_which_half_of_the_heat_is_carried_by_relaxation_times_at_300_K": {"frequency_THz": {"pure": 1.7}, "free_path_nm": {"pure": 180}}, "mean_scattering_rates_of_phonons_at_300_K_per_ns": {"0.5 THz": {"by_the_defects": 0.026, "by_their_mass_alone": 0.0026, "by_their_bonds_alone": 0.024, "in_the_pure_crystal": 1.8}, "1 THz": {"by_the_defects": 0.41, "by_their_mass_alone": 0.041, "by_their_bonds_alone": 0.39, "in_the_pure_crystal": 8.0}, "1.5 THz": {"by_the_defects": 2.4, "by_their_mass_alone": 0.22, "by_their_bonds_alone": 2.3, "in_the_pure_crystal": 21}, "2 THz": {"by_the_defects": 11, "by_their_mass_alone": 0.54, "by_their_bonds_alone": 14, "in_the_pure_crystal": 37}, "3 THz": {"by_the_defects": 48, "by_their_mass_alone": 0.92, "by_their_bonds_alone": 65, "in_the_pure_crystal": 130}, "4 THz": {"by_the_defects": 44, "by_their_mass_alone": 2.8, "by_their_bonds_alone": 73, "in_the_pure_crystal": 170}}}, "lowest_resonance": {"frequency_THz": 2.3}, "the_guest's_neighbours": [{"to": "3 O", "distance_Å": 2.15, "stretching_constant_eV_per_Å2": 4.0}, {"to": "1 O", "distance_Å": 2.17, "stretching_constant_eV_per_Å2": 3.5}, {"to": "1 O", "distance_Å": 2.29, "stretching_constant_eV_per_Å2": 1.7}], "Ga's_neighbours_in_the_pure_crystal": [{"to": "3 O", "distance_Å": 1.92, "stretching_constant_eV_per_Å2": 7.7}, {"to": "1 O", "distance_Å": 1.95, "stretching_constant_eV_per_Å2": 5.6}, {"to": "1 O", "distance_Å": 1.97, "stretching_constant_eV_per_Å2": 5.3}], "principal_stiffnesses_against_moving_that_atom_alone_eV_per_Å2": {"Na": [7.4, 8.4, 8.4], "Ga in the pure crystal": [17.6, 20.7, 20.7]}}, "HSE06": {"mean_conductivity_at_300_K_without_free_carriers_W_per_m_K": {"pure": 25.5, "1e17 per cm³": 25.5, "1e18 per cm³": 25.4, "1e19 per cm³": 25.0, "1e20 per cm³": 22.1, "1e21 per cm³": 13.7}, "defects_per_cm3_that_lower_it_by": {"a tenth": 6.8e+19, "half": "over 1e21"}, "with_1e20_defects_per_cm3": {"fall_at_300_K_percent": 13, "added_thermal_resistivity_at_300_K_m_K_per_kW": 6.1, "conductivity_at_300_K_with_part_of_the_scattering_W_per_m_K": {"the change of mass alone": 24.9, "the change of the bonds alone": 21.2}, "other_conductivities_W_per_m_K": {"across c, at 300 K": {"pure": 28.7, "with_defects": 24.6}, "along c, at 300 K": {"pure": 19.1, "with_defects": 16.9}, "at 200 K": {"pure": 44.8, "with_defects": 35.8}, "at 400 K": {"pure": 17.8, "with_defects": 16.0}, "at 600 K": {"pure": 11.0, "with_defects": 10.3}, "with boundaries that limit free paths to 20 nm, at 300 K": {"pure": 5.88, "with_defects": 5.24}, "with boundaries that limit free paths to 100 nm, at 300 K": {"pure": 10.7, "with_defects": 9.06}, "with boundaries that limit free paths to 1000 nm, at 300 K": {"pure": 17.4, "with_defects": 14.5}}, "below_which_half_of_the_heat_is_carried_by_relaxation_times_at_300_K": {"frequency_THz": {"pure": 1.7}, "free_path_nm": {"pure": 180}}, "mean_scattering_rates_of_phonons_at_300_K_per_ns": {"0.5 THz": {"by_the_defects": 0.024, "by_their_mass_alone": 0.0025, "by_their_bonds_alone": 0.022, "in_the_pure_crystal": 1.7}, "1 THz": {"by_the_defects": 0.37, "by_their_mass_alone": 0.038, "by_their_bonds_alone": 0.36, "in_the_pure_crystal": 8.2}, "1.5 THz": {"by_the_defects": 2.0, "by_their_mass_alone": 0.21, "by_their_bonds_alone": 2.0, "in_the_pure_crystal": 20}, "2 THz": {"by_the_defects": 7.9, "by_their_mass_alone": 0.5, "by_their_bonds_alone": 10, "in_the_pure_crystal": 35}, "3 THz": {"by_the_defects": 48, "by_their_mass_alone": 0.71, "by_their_bonds_alone": 61, "in_the_pure_crystal": 120}, "4 THz": {"by_the_defects": 43, "by_their_mass_alone": 2.8, "by_their_bonds_alone": 76, "in_the_pure_crystal": 170}}}, "lowest_resonance": {"frequency_THz": 2.4}, "the_guest's_neighbours": [{"to": "3 O"}, {"to": "1 O", "distance_Å": 2.18, "stretching_constant_eV_per_Å2": 3.3}, {"to": "1 O", "distance_Å": 2.26, "stretching_constant_eV_per_Å2": 1.9}], "Ga's_neighbours_in_the_pure_crystal": [{"to": "3 O", "distance_Å": 1.91, "stretching_constant_eV_per_Å2": 7.0}, {"to": "2 O", "distance_Å": 1.96, "stretching_constant_eV_per_Å2": 4.8}], "principal_stiffnesses_against_moving_that_atom_alone_eV_per_Å2": {"Na": [7.3, 7.9, 8.0], "Ga in the pure crystal": [17.0, 20.2, 20.2]}}, "PBEsol": {"mean_conductivity_at_300_K_without_free_carriers_W_per_m_K": {"pure": 23.3, "1e17 per cm³": 23.3, "1e18 per cm³": 23.3, "1e19 per cm³": 22.8, "1e20 per cm³": 19.9, "1e21 per cm³": 12.2}, "defects_per_cm3_that_lower_it_by": {"a tenth": 5.9e+19, "half": "over 1e21"}, "with_1e20_defects_per_cm3": {"fall_at_300_K_percent": 15, "added_thermal_resistivity_at_300_K_m_K_per_kW": 7.4, "conductivity_at_300_K_with_part_of_the_scattering_W_per_m_K": {"the change of mass alone": 22.8, "the change of the bonds alone": 19.2}, "other_conductivities_W_per_m_K": {"across c, at 300 K": {"pure": 26.2, "with_defects": 22.2}, "along c, at 300 K": {"pure": 17.5, "with_defects": 15.3}, "at 200 K": {"pure": 41.0, "with_defects": 32.1}, "at 400 K": {"pure": 16.3, "with_defects": 14.5}, "at 600 K": {"pure": 10.2, "with_defects": 9.44}, "with boundaries that limit free paths to 20 nm, at 300 K": {"pure": 5.48, "with_defects": 4.86}, "with boundaries that limit free paths to 100 nm, at 300 K": {"pure": 9.81, "with_defects": 8.24}, "with boundaries that limit free paths to 1000 nm, at 300 K": {"pure": 16.0, "with_defects": 13.2}}, "below_which_half_of_the_heat_is_carried_by_relaxation_times_at_300_K": {"frequency_THz": {"pure": 1.6}, "free_path_nm": {"pure": 190}}, "mean_scattering_rates_of_phonons_at_300_K_per_ns": {"0.5 THz": {"by_the_defects": 0.029, "by_their_mass_alone": 0.0029, "by_their_bonds_alone": 0.026, "in_the_pure_crystal": 1.9}, "1 THz": {"by_the_defects": 0.47, "by_their_mass_alone": 0.044, "by_their_bonds_alone": 0.45, "in_the_pure_crystal": 8.4}, "1.5 THz": {"by_the_defects": 2.7, "by_their_mass_alone": 0.24, "by_their_bonds_alone": 2.8, "in_the_pure_crystal": 22}, "2 THz": {"by_the_defects": 28, "by_their_mass_alone": 0.57, "by_their_bonds_alone": 33, "in_the_pure_crystal": 40}, "3 THz": {"by_the_defects": 40, "by_their_mass_alone": 1.2, "by_their_bonds_alone": 64, "in_the_pure_crystal": 120}, "4 THz": {"by_the_defects": 52, "by_their_mass_alone": 4.3, "by_their_bonds_alone": 75, "in_the_pure_crystal": 190}}}, "lowest_resonance": {"frequency_THz": 2.1}, "the_guest's_neighbours": [{"to": "3 O"}, {"to": "1 O", "distance_Å": 2.17, "stretching_constant_eV_per_Å2": 3.3}, {"to": "1 O", "distance_Å": 2.28, "stretching_constant_eV_per_Å2": 1.8}], "Ga's_neighbours_in_the_pure_crystal": [{"to": "3 O", "distance_Å": 1.91, "stretching_constant_eV_per_Å2": 6.9}, {"to": "1 O", "distance_Å": 1.96, "stretching_constant_eV_per_Å2": 5.1}, {"to": "1 O", "distance_Å": 1.97, "stretching_constant_eV_per_Å2": 4.8}], "principal_stiffnesses_against_moving_that_atom_alone_eV_per_Å2": {"Na": [6.8, 7.8, 7.8], "Ga in the pure crystal": [16.3, 19.0, 19.0]}}}, "structure": {"host": {"cell_in_Å": {"r²SCAN": {"a": 3.317, "c": 25.809}, "HSE06": {"a": 3.313, "c": 25.837}, "PBEsol": {"a": 3.317, "c": 25.791}}, "sites_in_r²SCAN": [["Zn", "3a", 0.0, 0.0, -0.0004], ["In", "3a", 0.0, 0.0, 0.2153], ["Ga", "3a", 0.0, 0.0, 0.4313], ["O", "3a", 0.0, 0.0, 0.0973], ["O", "3a", 0.0, 0.0, 0.3548], ["O", "3a", 0.0, 0.0, 0.507], ["O", "3a", 0.0, 0.0, 0.9232]], "starting_structure": "a calculated one from the Materials Project"}, "the_guest's_place_in_r²SCAN_as_fractions_of_the_cell": [0.0, 0.001, 0.428], "nearby_atoms_in_r²SCAN_in_Å_from_the_guest_with_x_along_a_and_y_in_the_plane_of_a_and_b": [["Na", 0.0, 0.0, 0.0], ["O", -1.86, 1.07, -0.05], ["O", 0.0, -2.15, -0.05], ["O", 1.86, 1.07, -0.05], ["O", 0.0, 0.0, 2.17], ["O", 0.0, 0.0, -2.29], ["Zn", -1.67, 0.96, -2.36], ["Zn", 0.0, -1.93, -2.36], ["Zn", 1.68, 0.96, -2.36], ["Ga", 1.66, -2.91, 0.06], ["Ga", 1.69, 2.89, 0.06], ["Ga", -1.68, 2.89, 0.06], ["Ga", 3.35, 0.01, 0.06], ["Ga", -3.34, 0.01, 0.06], ["Ga", -1.66, -2.91, 0.06]]}, "notes": {"on all the methods": ["These values are for this defect alone, spread at random, with no clusters or precipitates. The higher concentrations may be far more than the crystal can dissolve.", "A charged defect comes with free carriers or with other defects that balance its charge, and their own scattering is left out, as is any heat that carriers conduct. For a shallow dopant, the free carriers can scatter more than the dopant does.", "The charge's pull on the ions is included only within the supercell. In 16 tests in r²SCAN, carrying it on to 11 Å by Coulomb's law typically raised the added resistivity by about 10% (from −4 to +21%), so it's probably a little low here, unless other charges screen that pull. The rates at the lowest frequencies typically rose by half, and at most nearly threefold, while some others fell. In 56 more tests it moved the lowest resonance by over 10% in about a tenth, and at most by a factor of two.", "In r²SCAN the defect has less symmetry in the small supercell than in the large one. So where HSE06 and PBEsol split neighbours or stiffnesses that are alike in r²SCAN, that's probably their small supercell's doing.", "Spin–orbit coupling is left out.", "In r²SCAN, the added resistivity at 1e20 per cm³ changes by 0.16% without the finest mesh of wavevectors, by relaxation times, and by 1.7% if the second neighbours' own force constants come from the strain alone.", "The real material's atoms are disordered, which scatters phonons strongly. This ordered model conducts much better, so a defect lowers its conductivity by a larger share.", "The pure crystal's own force constants and scattering rates were calculated once beforehand, in 1,491 core-hours, which the runs below leave out.", "VASP prints its BRMIX warning once in a charged cell's first, rough run, since that starts from neutral atoms' density. That one is harmless."]}, "run_times": ["r²SCAN relaxation in VASP, 2 runs (63 atoms): 316 to 2,242 s each on 16 vCPUs (Intel Xeon).", "r²SCAN force constants in VASP, 2 runs (63 atoms): 3,091 to 3,292 s each on 16 vCPUs (AMD EPYC).", "the change in the force constants, and the supercell's stability, 4 runs: 2 to 3 s each on 4 vCPUs (AMD EPYC, Intel Xeon).", "r²SCAN relaxation in VASP, 2 runs (175 atoms): 1,474 to 5,760 s each on 32 vCPUs (AMD EPYC).", "r²SCAN force constants in VASP, 5 runs (175 atoms): 1,999 to 5,407 s each on 32 vCPUs (AMD EPYC, Intel Xeon).", "the T-matrix, and the Boltzmann equation in phono3py, 3 runs: 199 to 320 s each on 16 vCPUs (AMD EPYC, Intel Xeon).", "the scattering's phase shifts, for any resonances, 3 runs: 59 to 77 s each on 16 vCPUs (AMD EPYC, Intel Xeon).", "HSE06 relaxation in VASP (63 atoms): 1,414 s on 16 vCPUs (AMD EPYC).", "HSE06 force constants in VASP, 7 runs (63 atoms): 1,970 to 2,581 s each on 16 vCPUs (AMD EPYC, Intel Xeon).", "PBEsol relaxation in VASP (63 atoms): 179 s on 16 vCPUs (Intel Xeon).", "PBEsol force constants in VASP (63 atoms): 2,053 s on 16 vCPUs (Intel Xeon)."]}